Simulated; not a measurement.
{"formula": "CaY2ScSe4", "space_group": "P2/m", "property": "optical response and colour of a metal", "method": {"name": "r²SCAN", "program": "dft", "known_error": "In our tests on 21 metals, its reflectance near 633 nm missed the measured one by 4 percentage points in the median, but by 19 to 28 in copper, TiN and AuAl₂, and in an earlier test by 38 in VN."}, "notes": ["The spectrum is that of independent particles, without local fields or spin–orbit coupling. The free electrons' damping isn't calculated, but taken as 0.1 eV. The transitions between bands are smeared by 0.1 eV, and their lifetimes, which would smooth peaks and dips, are left out.", "A reflectance is a flat surface's at normal incidence, and the colour is that of its mirror reflection in daylight. They and ε are means over polarisations. The film is free-standing and has that mean ε, and the sunlight is AM1.5G. The sphere is far smaller than the wavelength, and a value for a range is a mean over photon energy. The dip is the lowest clear local minimum from 390 to 750 nm, and its place is only rough.", "The lowest plasmon is taken as the first energy at which ε₁ rises through zero with an ε₂ under 2, or under 5 if that zero is sharp. The strongest peak of energy loss can lie far higher."], "values": {"unscreened_plasma_energy_of_free_electrons_eV": 4.6, "least_unscreened_plasma_energy_over_polarisations_eV": 4.33, "polarisation_of_plasmon_and_onset": "in the direction in which the crystal conducts best", "lowest_plasmon_eV": 2.29, "interband_onset_eV": null, "width_of_clear_window_above_plasmon_eV": 0.91, "reflectance_percent": {"450 nm": 7, "550 nm": 22, "633 nm": 58, "650 nm": 62}, "permittivity_at_633_nm": {"ε1": -2.4, "ε2": 1.7}, "dip_in_reflectance": {"wavelength_nm": 490, "reflectance_percent": 4}, "interband_ε2": {"0.5 eV": 37, "0.75 eV": 9.7, "1 eV": 4.2, "1.25 eV": 3.1, "1.5 eV": 2.3, "2 eV": 1.3, "3 eV": 1.0, "5 eV": 6.9}, "plasmonic_quality_−ε1/ε2_at_633_nm": 1.4, "colour_CIELAB": {"L*": 59, "a*": 33, "b*": 47, "C*": 58}, "sunlight_absorbed_by_an_opaque_piece_percent": 42, "daylight_through_a_10_nm_film_percent": 87, "width_of_hyperbolic_range_eV": 0.0, "absorption_of_a_small_sphere_in_water_um2_per_um3": {"400 to 700 nm": 30, "700 to 1350 nm": 18}, "mean_interband_ε2_from_800_to_2500_nm": 8.1}, "structure": {"cell": {"a": 7.005, "b": 4.034, "c": 7.01, "beta": 109.29}, "sites": [["Ca", "1a", 0, 0, 0], ["Y", "1f", 0, 0.5, 0.5], ["Y", "1g", 0.5, 0, 0.5], ["Sc", "1e", 0.5, 0.5, 0], ["Se", "2m", 0.2597, 0, 0.7596], ["Se", "2n", 0.2556, 0.5, 0.2461]], "relaxed_in": "r²SCAN", "starting_structure": "a calculated one from the Alexandria database"}, "ground_state": {"method": "r²SCAN", "program": "dft", "energy_above_hull_meV_per_atom": 41, "magnetic_order": "none"}, "notes_on_the_results": {"notes": ["The free electrons' plasma energy is 4.60 eV (4.9 along b, 4.6 along c and 4.3 perpendicular to the bc plane). The plasmon is given for light polarised in the direction in which the crystal conducts best. With the transitions between bands, the lowest plasmon lies at 2.29 eV, where that polarisation's ε₁ rises through zero and ε₂, with the free electrons' part, is 1.1.", "For light polarised in the direction in which the crystal conducts best, the ε₂ of the transitions between bands is already over 1 at 0.3 eV, the lowest energy that is looked at, so no onset is given. But it falls under 1 higher up. Counting only energies below 5 eV, it stays there longest from 2.24 eV, and that stretch ends at 3.20 eV. It stays under 1 from the plasmon up to 3.20 eV, which is a clear window of 0.91 eV.", "At 633 nm, depending on the polarisation, the reflectance runs from 55 to 61%, a contrast of 6 points.", "Between 0.5 and 5 eV, a small sphere of it in water absorbs with its most prominent peak at 1.88 eV, where its cross-section for each volume is 99 μm² per μm³ and ε is −3.1 + 1.7i for the polarisation that absorbs most. The sphere's plasmon needs ε₁ near −3.5 and a small ε₂.", "From 2.23 eV to 2.34 eV, ε₁ is negative for one polarisation and positive for another, and that is the widest of several such stretches. But to count as hyperbolic it has to be larger in size than ε₂ in both, and no such range is 0.05 eV wide. Within that stretch it comes nearest at 2.28 eV, where ε is −0.42 + 1.2i at 6° from a and 0.35 + 1.1i nearly perpendicular to the ab plane."]}, "run_times": {"this_property": ["r²SCAN single point with independent-particle optics (8 atoms, 324 k-points, 128 bands, k·p interpolation between the k-points): 2.8 min on 4 vCPUs (AMD EPYC)."]}}